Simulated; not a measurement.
{"formula": "Tl2Zn(SO4)2·6H2O", "space_group": "P2_1/c", "property": "surface energy and band edges", "of": {"face": "(0 1 0)", "termination": "O, with H at 0.50 Å beneath it as cut"}, "method": {"name": "r²SCAN on a slab, with HSE06 for the band edges that are marked so", "program": "dft", "known_error": "In our tests on ten faces, ionisation energies were on average 0.4 eV off in HSE06 and 0.8 in r²SCAN, and up to 1.1 and 1.7 too low (MgO), and seven faces' affinities 0.3 and 0.4 eV off on average, and up to 0.9 and 1.2; the surface energy is untested."}, "notes": ["The band edges are the crystal's own, and leave out the face's states in the gap.", "The cut breaks 7.3 Tl–O (3.03 to 3.20 Å) bonds per nm², besides 7.3 H···O (1.69 to 1.76 Å) hydrogen bonds, for the two new faces together.", "The slab is bare and stoichiometric. A learned potential (PET-OMat) chose its cut and starting positions, from which r²SCAN relaxed it, with its middle held. A reconstruction may have been missed.", "The remaining notes are on the crystal's structure and ground state.", "The gap in r²SCAN is typically 20 to 30% too narrow, by our tests.", "With spin–orbit coupling a gap in r²SCAN is usually too narrow, so it needn't be nearer the real one than the gap without."], "caution": "The crystal's structure or ground state is in some doubt; see the notes after the results.", "structure": {"cell": {"a": 6.227, "b": 12.331, "c": 9.133, "beta": 105.96}, "sites": [["Tl", "4e", 0.3492, 0.1498, 0.6334], ["Zn", "2a", 0, 0, 0], ["H", "4e", 0.0048, 0.6886, 0.6472], ["H", "4e", 0.0711, 0.5982, 0.7729], ["H", "4e", 0.0917, 0.1253, 0.2483], ["H", "4e", 0.3209, 0.0925, 0.216], ["H", "4e", 0.3219, 0.6441, 0.5254], ["H", "4e", 0.3392, 0.5585, 0.4036], ["S", "4e", 0.2661, 0.6345, 0.0929], ["O", "4e", 0.0274, 0.1136, 0.8295], ["O", "4e", 0.0526, 0.6734, 0.1179], ["O", "4e", 0.1646, 0.1122, 0.1677], ["O", "4e", 0.2226, 0.5673, 0.9539], ["O", "4e", 0.3002, 0.5666, 0.4999], ["O", "4e", 0.3889, 0.5671, 0.225], ["O", "4e", 0.4077, 0.7289, 0.0805]], "relaxed_in": "r²SCAN", "starting_structure": "a calculated one from the Materials Project", "slab": {"atoms": 124, "thickness_A": 24.7, "surface_cell": {"a": 6.23, "b": 9.13, "gamma": 106.0}}}, "values": {"surface_energy_J_per_m2": 0.27, "ionisation_energy_eV": 6.82, "electron_affinity_eV": 1.68, "ionisation_energy_hse06_eV": 7.43, "electron_affinity_hse06_eV": 1.35, "gap_at_face_eV": 4.95, "filled_surface_states_above_valence_top_eV": 0.19, "tensile_surface_stress_averaged_over_directions_N_per_m": 0.1, "outer_atoms_move_out_from_slab_middle_A": {"O": -0.07}}, "ground_state": {"method": "r²SCAN", "program": "dft", "energy_above_hull_meV_per_atom": 0, "magnetic_order": "none"}, "notes_on_the_results": {"notes": ["The values leave out spin–orbit coupling, which takes the crystal's gap from 5.13 to 4.84 eV, and can move both band edges.", "The remaining notes are on the crystal's structure and ground state.", "The ground state's band edges weren't searched for again with spin–orbit coupling, so its gap with that may be too wide."]}, "run_times": {"this_property": ["The learned potential PET-OMat, first guess at the structure, which DFT may not use (62 atoms): 26 s on 4 vCPUs (AMD EPYC).", "The learned potential PET-OMat, screening and relaxations of candidate slabs, 4 runs: from 4.7 min (at most 128 atoms, 1 face) to 20 min (at most 200 atoms, 7 faces) on 16 vCPUs (AMD EPYC), summing to 46 min.", "r²SCAN relaxation in a fixed cell, 6 runs (cell with vacuum): from 23 s (62 atoms, 6 k-points, 9 steps) to 4.9 min (124 atoms, 6 k-points, 18 steps) on 16 vCPUs, summing to 15 min.", "r²SCAN single point, 11 runs: from 9 s (124 atoms, 2 k-points, cell with vacuum) to 95 s (124 atoms, 6 k-points, cell with vacuum) on 16 vCPUs, summing to 9.2 min.", "r²SCAN single point (62 atoms, 4 k-points, cell with vacuum): 56 s on 4 vCPUs (Intel Xeon).", "r²SCAN single point with band energies, 5 runs: from 14 s (62 atoms, 12 k-points, bands at 1 k-point) to 4.3 min (186 atoms, 8 k-points, bands at 14 k-points, cell with vacuum) on 16 vCPUs (Intel Xeon), summing to 11 min.", "HSE06 single point with band energies (62 atoms, 12 k-points, bands at 4 k-points): 53 s on 32 vCPUs (Intel Xeon).", "HSE06 single point, 3 runs (cell with vacuum): from 72 s (62 atoms, 4 k-points) to 2.8 min (124 atoms, 2 k-points) on 16 vCPUs (Intel Xeon), summing to 5.4 min.", "Together these used 23 vCPU-hours.", "These runs were for 3 cuts of its faces together."]}}